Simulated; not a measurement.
{"formula": "Ca2Hf3S8", "space_group": "C2/m", "property": "effective masses", "method": {"name": "r²SCAN without spin–orbit coupling or phonons, as the bare bands' conductivity masses, averaged over each edge's carriers at 300 K", "program": "The DFT code and BoltzTraP2 26.3.1", "known_error": "In our tests against HSE06 with spin–orbit coupling, r²SCAN's mean masses were 8% off for the electrons of 12 semiconductors and 13% off for the holes of nine, which were mostly too light."}, "notes": ["A carrier's mass is the harmonic mean over directions.", "The distance to the next band is the least at one k-point, among the states within 0.1 eV of the edge.", "Coordinates of k are in the reciprocal axes of the conventional cell.", "The remaining notes are on the crystal's structure and ground state.", "The gap in r²SCAN is typically 20 to 30% too narrow, by our tests."], "structure": {"cell": {"a": 13.799, "b": 7.497, "c": 6.39, "beta": 108.93}, "sites": [["Ca", "4i", 0.2614, 0, 0.8394], ["Hf", "2a", 0, 0, 0], ["Hf", "4h", 0, 0.2636, 0.5], ["S", "4i", 0.1072, 0, 0.4069], ["S", "4i", 0.3875, 0, 0.5629], ["S", "8j", 0.1108, 0.2336, 0.9029]], "relaxed_in": "r²SCAN", "starting_structure": "a calculated one from the Alexandria database"}, "values": {"electron_mass_mₑ": 0.78, "electron_masses_by_direction_mₑ": {"at 9° from c": 0.63, "along b": 0.73, "at 9° from the normal to the bc plane": 1.2}, "electron_density_of_states_mass_mₑ": 1.2, "effective_density_of_conduction_states_at_300_K_per_cm3": 3.5e+19, "conduction_bottom_at": "near k = (0, 0.07, 0.5)", "distance_to_the_next_conduction_band_eV": 0.1, "hole_mass_mₑ": 1.2, "hole_masses_by_direction_mₑ": {"normal to the bc plane": 0.72, "along c": 1.3, "along b": 3.3}, "hole_density_of_states_mass_mₑ": 3.8, "effective_density_of_valence_states_at_300_K_per_cm3": 1.9e+20, "valence_top_at": "near k = (0, 0.44, 0)", "distance_to_the_next_valence_band_eV": 0.03}, "ground_state": {"method": "r²SCAN", "program": "dft", "energy_above_hull_meV_per_atom": 21, "magnetic_order": "none"}, "run_times": {"this_property": ["r²SCAN single point with band energies, 6 runs (13 atoms, 32 k-points): from 12 s (bands at 106 k-points) to 31 s (bands at 320 k-points) on 16 vCPUs (AMD EPYC), summing to 2.0 min.", "r²SCAN single point with band energies (13 atoms, 32 k-points, bands at 2 k-points): 8 s on 4 vCPUs (AMD EPYC).", "BoltzTraP2, band interpolation and Boltzmann transport (13 atoms, 5 bands, 667 irreducible k-points): 21 s on 4 vCPUs (AMD EPYC).", "Together these used 34 vCPU-minutes."]}}